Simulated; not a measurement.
{"formula": "SrHfO3", "space_group": "Cmcm", "property": "spin–orbit splittings at the band edges", "method": {"name": "r²SCAN with spin–orbit coupling", "program": "dft", "known_error": "In our tests on 11 semiconductors with no atom heavier than tellurium, r²SCAN's split-off energies were typically 5% under the measured ones (in Carrier and Wei, arXiv:cond-mat/0403409), while its gaps are usually too narrow, and its spin splittings have had only one test against measurement (Sakano et al., arXiv:1205.3005)."}, "notes": ["The bands, and so the gap, were made self-consistent with spin–orbit coupling, with no atom moved.", "The crystal has an inversion, which with time reversal keeps every level twofold, so no band's spins are split.", "Coordinates of k are in the reciprocal axes of the conventional cell.", "The remaining notes are on the crystal's structure and ground state.", "The gap in r²SCAN is typically 20 to 30% too narrow, by our tests."], "structure": {"cell": {"a": 8.131, "b": 8.225, "c": 8.182}, "sites": [["Sr", "4c", 0, 0.0065, 0.25], ["Sr", "4c", 0, 0.5101, 0.25], ["Hf", "8d", 0.25, 0.25, 0], ["O", "8e", 0.2143, 0, 0], ["O", "8f", 0, 0.2833, 0.0434], ["O", "8g", 0.2053, 0.746, 0.25]], "relaxed_in": "r²SCAN", "starting_structure": "a calculated one from the Materials Project"}, "values": {"r²SCAN_gap_without_the_coupling_eV": 4.58, "r²SCAN_gap_with_the_coupling_eV": 4.54, "valence_top_at": "near k = (0.3, 0, 0)", "conduction_bottom_at": "Γ", "valence_spin_splitting_meV": 0, "valence_spin_splitting_coefficient_α_eV_Å": 0, "conduction_split_off_energy_eV": 0.26, "conduction_spin_splitting_meV": 0, "conduction_spin_splitting_coefficient_α_eV_Å": 0}, "measured": ["Measured on SrHfO3 (cubic perovskite, Pm-3m): band gap 6.1 eV."], "ground_state": {"method": "r²SCAN", "program": "dft", "energy_above_hull_meV_per_atom": 0, "magnetic_order": "none"}, "notes_on_the_results": {"notes": ["Without the coupling, the conduction edge at Γ has three levels within 234 meV. With it, the second pair of levels there lies 159 meV higher than the first, and the third 382 meV higher. That fits one threefold level which the crystal field has split, with a split-off energy of 258 meV, though the levels' orbitals weren't examined.", "Without the coupling, the valence edge isn't a threefold level that lies clear of the other bands, so it gets no split-off energy."]}, "run_times": {"this_property": ["r²SCAN+SOC single point with band energies (20 atoms, 32 k-points, with a search for the band edges): 6.9 min on 16 vCPUs (AMD EPYC)."]}}